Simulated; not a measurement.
{"step": "Al(CH3CH(CH2)CH3)2(acac)* → Al(CH3CH(CH2)CH3)2* + acac*", "abbreviations": {"CH3CH(CH2)CH3": "isobutyl, C4H9", "acac": "acetylacetonate, C5H7O2"}, "face": "IrAl(110)", "about": "Part of a network of reactions for the thermal atomic layer deposition of IrAl on itself. The slab was cut from the crystal at rev-vdW-DF2's lattice (a = 3.006 Å), and is 6.5 Å thick, with its lowest 50% of atoms held and Al and Ir outermost. In rev-vdW-DF2 it had the lowest surface energy, by only 1 to 3%, of 8 endings of 5 low-index faces that aren't polar, each in its smallest cell, at chemical potentials midway between those of the film's equilibria with its two neighbouring solids. In rev-vdW-DF2's tests of this slab with Cl, CO and an adatom, a finer k-mesh than the energies' moved an energy of adsorption by up to 0.04 eV (2.2%), a wider cell (where the site was the same) by 0.02 eV (1.0%), and more held layers by 0.08 eV (4.1%), where the percentages are of those energies' mean size.", "method": "Plane-wave PAW DFT in our DFT code. rev-vdW-DF2 made the structures and vibrations, from starts that learned potentials proposed, and r²SCAN+rVV10, optB88-vdW and RPBE are single points on those structures. optB88-vdW is close kin to rev-vdW-DF2, so their agreement shows little, and RPBE has no dispersion, so it binds large fragments too weakly. A star marks what is adsorbed. Each fragment is alone in its cell on a clean face, where a film that grows is crowded and rough. Energies are electronic, with no zero-point energy unless they say so. The slab is Al56Ir56, with its lowest 56 atoms held, in a cell of 1.79 nm² by 25 Å, with a dipole correction. Its k-mesh is 2×2 shifted for structures and 2×2 shifted for energies, which are extrapolated from a Gaussian smearing of 0.2 eV. Each energy had a search for lower electronic states. rev-vdW-DF2's also tested for a magnet, and the other methods have spin only where it found one. Wavenumbers are with the slab held still, so by the reduced mass the stretch of a bond to one of its atoms is too low, by up to about half where that atom is much the lighter. Reactants and products are each at their lowest found, and apart, from runs that aren't among those timed here. Free molecules and solids were relaxed in rev-vdW-DF2 too, in cells and meshes of their own, and each method has one cutoff for them and the slab. Atoms count as bonded within 1.22 times the sum of their covalent radii plus 0.1 Å, and hollows of different stacking aren't told apart.", "search": "The learned potential PET-MAD began 32 scans, and refined the lowest, which it also tried at 24 other places. Another learned potential climbed from 32 copies of the lowest tops. DFT tried 2 of the lowest paths, and a lower one may exist. Moves between sites and conformers are taken to be faster than the step. One calculator jumped between all these structures, which is the likely cause of any warning on its trajectory's energy.", "known_errors": ["Against 15 barriers of small molecules on Ru, Rh, Ir and NiAl, derived from measurements (three are those of functionals that match molecular beams, one of them RPBE), the mean absolute error was 0.41 eV (46% of the mean size) in rev-vdW-DF2, 0.50 (55%) in r²SCAN+rVV10, 0.35 (39%) in optB88-vdW and 0.16 (18%) in RPBE. On average rev-vdW-DF2 put the 7 from the gas 0.56 eV (77%) too low, the 5 splittings on the surface 0.29 eV (31%) too low and the 3 recombinations 0.28 eV (22%) too high. In rev-vdW-DF2, 29 differences between them of over 0.2 eV (0.87 on average) were 58% off, and 86% had the right sign. So rev-vdW-DF2 missed our pass mark (0.2 eV and 25%, with differences under 50% off and 85% right in sign). RPBE met it. Trends between faces are barely tested. No measured case had a halogen, a precursor or a large ligand, or was on Mo or a silicide.", "In all 26 whole reactions that were checked against tabulated enthalpies (of metal halides, carbonyls and RuO₄), all four methods put the way from the gaseous precursor to the film too far uphill, by a mean 1.6 to 1.9 eV a molecule (47% to 57% of the mean size). Their spread doesn't show this error, and how it's shared among the steps is unknown.", "A random 162 steps were searched again on PET-MAD alone, about three times as hard and from another seed. In rev-vdW-DF2 its top was over 0.1 eV lower (about 14% of a typical barrier) in 24, and that much higher in 11. Only 10 of the lower ones were converged saddles that lead to the products, and those were at most 0.5 eV lower.", "As a test of the program alone, VASP made r²SCAN+rVV10 single points on the same structures for 1099 steps of smaller fragments without spin. Its barriers differed from our DFT code's by a mean 0.004 eV (0.6% of their mean size), and by at most 0.03."], "outcome": "On the lowest proposed path DFT found no saddle, and its products relaxed straight back to the reactants. The path may rise further, so the barrier is a lower bound for it. The top is no stationary point: DFT relaxed it with its reacting coordinates held where PET-MAD's path was highest, and with springs on any other bond within the adsorbate that was about to part.", "top_above_the_reactants_eV": {"rev-vdW-DF2": 0.42, "r²SCAN+rVV10": 0.38, "optB88-vdW": 0.49, "RPBE": 0.9, "range": "0.52 eV, 95% of their mean size (0.11 eV without RPBE)"}, "top_above_the_free_molecule_eV": {"rev-vdW-DF2": -1.52, "r²SCAN+rVV10": -1.9, "optB88-vdW": -1.49, "RPBE": 1.69, "range": "3.59 eV, 218% of their mean size (0.41 eV without RPBE)", "signs": "differ, but only by RPBE's"}, "reaction_energy_eV": {"rev-vdW-DF2": 0.17, "r²SCAN+rVV10": 0.13, "optB88-vdW": 0.26, "RPBE": 0.24, "range": "0.13 eV, 65% of their mean size (0.13 eV without RPBE)", "signs": "agree"}, "rates": {"about": "By transition-state theory, at kT/h over the highest in free energy of the top and the two sides, with no tunnelling, diffusion or count of equivalent paths. Where two fragments meet, a constant is per site, and is to be multiplied by both coverages. The adsorbate's atoms vibrate harmonically on a rigid slab, with imaginary modes and those under 50 cm⁻¹ raised to that, which understates the entropy of what is loosely bound.", "°C": [200, 300, 400], "forward": {"rev-vdW-DF2_zero_point_change_to_the_top_eV": -0.08, "rev-vdW-DF2_prefactor_over_the_top_at_300_°C_per_s": "2.3e+12", "log10_rate_constant_per_s": {"rev-vdW-DF2": [8.7, 9.4, 9.9], "r²SCAN+rVV10": [9.1, 9.7, 10.1], "optB88-vdW": [7.9, 8.7, 9.3], "RPBE": [3.5, 5.1, 6.2], "range": [5.6, 4.6, 3.9], "range_without_RPBE": [1.2, 1.0, 0.8]}}, "backward": {"rev-vdW-DF2_zero_point_change_to_the_top_eV": 0.01, "rev-vdW-DF2_prefactor_over_the_top_at_300_°C_per_s": "2.4e+11", "log10_rate_constant_per_s": {"rev-vdW-DF2": [8.6, 9.1, 9.4], "r²SCAN+rVV10": [8.6, 9.1, 9.4], "optB88-vdW": [8.8, 9.3, 9.6], "RPBE": [4.2, 5.4, 6.3], "range": [4.6, 3.9, 3.3], "range_without_RPBE": [0.2, 0.2, 0.2]}}, "from_the_gas": {"about": "Of an ideal gas that is trapped at every collision, and then either leaves or takes this step, on 15 sites a nm².", "collisions_per_site_and_s_at_10_Pa": [5200.0, 4700.0, 4400.0], "log10_chance_per_collision": {"rev-vdW-DF2": [0.0, 0.0, 0.0], "r²SCAN+rVV10": [0.0, 0.0, 0.0], "optB88-vdW": [0.0, 0.0, 0.0], "RPBE": [-26.5, -23.5, -21.4], "range": [26.5, 23.5, 21.4], "range_without_RPBE": [0.0, 0.0, 0.0]}}}, "in_rev-vdW-DF2": {"apart": {"Al(CH3CH(CH2)CH3)2(acac)*": "H to 1 Ir; C to 1 Ir (×2); O to 1 Al (×2); C to 1 Al and 1 Ir", "Al(CH3CH(CH2)CH3)2*": "Al to 1 Ir", "acac*": "C to 1 Ir (×2); O to 1 Al and 1 Ir; O to 1 Al"}, "along_the_path": {"before": {"eV_against_the_top_on_the_structures_mesh": 0.0, "parting_Al1–O41_Å": 2.67, "bonded": "Al to 1 Al and 1 Ir; C to 1 Ir (×3); O to 2 Al; O to 1 Al and 1 Ir"}, "top": {"eV_against_the_top_on_the_structures_mesh": 0.0, "parting_Al1–O41_Å": 2.53, "bonded": "Al to 1 Al and 1 Ir; C to 1 Ir (×3); O to 2 Al; O to 1 Al and 1 Ir"}}, "at_the_top": {"bonds_to_the_slab_Å": {"Al1–Ir(s)": [2.48], "Al1–Al(s)": [3.08], "C32–Ir(s)": [2.17], "O33–Al(s)": [1.98, 2.02], "C34–Ir(s)": [2.21], "C36–Ir(s)": [2.17], "O41–Al(s)": [1.94], "O41–Ir(s)": [2.27]}, "own_bonds_Å": {"Al1–C2": 2.01, "C2–C5": 1.52, "C5–H6": 1.15, "C5–C7": 1.53, "C5–C11": 1.52, "Al1–C15": 2.01, "C15–C18": 1.52, "C18–H19": 1.16, "C18–C20": 1.52, "C18–C24": 1.52, "C28–C32": 1.51, "C32–O33": 1.41, "C32–C34": 1.44, "C34–C36": 1.48, "C36–C37": 1.51, "C36–O41": 1.39}, "bader_charge_e": -0.99, "bader_charges_e": {"Al1": 2.11, "C2": -0.64, "C5": 0.06, "C7": 0.03, "C11": 0.01, "C15": -0.64, "C18": 0.06, "C20": 0.02, "C24": 0.02, "C28": 0.03, "C32": 0.38, "O33": -1.35, "C34": -0.1, "C36": 0.43, "C37": 0.03, "O41": -1.26}, "work_function_eV": {"clean": 5.18, "with_it": 4.37}, "d_band_centre_of_the_bonded_atoms_when_clean_eV": -1.7, "largest_move_of_a_slab_atom_Å": 0.4, "wavenumbers_cm-1": "36 43 61 71 88 100 110 130 131 137 140 150 162 194 199 210 213 224 236 241 243 255 268 272 281 298 305 334 344 355 378 387 390 430 435 438 459 505 568 586 594 608 641 658 776 804 807 809 876 883 913 930 931 935 938 941 976 993 996 1005 1015 1024 1037 1074 1106 1117 1143 1145 1152 1160 1164 1212 1216 1234 1241 1249 1253 1339 1341 1351 1352 1357 1358 1377 1381 1402 1413 1417 1418 1420 1424 1425 1426 1427 1436 1437 1441 1447 2225 2320 2882 2890 2897 2907 2908 2910 2913 2922 2925 2930 2957 2962 2965 2977 2977 2979 2983 2986 2997 3016 3019 3030 3035", "structure_Å": "Al1 0.00 0.00 2.26; C2 -1.25 -1.02 3.46; H3 -0.75 -1.07 4.44; H4 -2.13 -0.36 3.60; C5 -1.70 -2.42 3.05; H6 -1.92 -2.40 1.92; C7 -3.00 -2.88 3.71; H8 -3.82 -2.19 3.48; H9 -2.88 -2.93 4.80; H10 -3.29 -3.88 3.35; C11 -0.58 -3.44 3.27; H12 -0.38 -3.53 4.35; H13 0.36 -3.13 2.79; H14 -0.84 -4.43 2.89; C15 1.11 1.34 3.26; H16 0.96 1.15 4.34; H17 0.69 2.34 3.06; C18 2.61 1.36 2.97; H19 2.73 1.37 1.82; C20 3.31 0.10 3.46; H21 2.85 -0.82 3.05; H22 3.26 0.03 4.56; H23 4.38 0.09 3.17; C24 3.32 2.62 3.45; H25 4.37 2.65 3.11; H26 3.31 2.67 4.55; H27 2.81 3.53 3.08; C28 -5.63 0.14 2.79; H29 -5.16 -0.19 3.74; H30 -6.20 -0.71 2.38; H31 -6.34 0.94 3.01; C32 -4.55 0.61 1.85; O33 -3.66 -0.41 1.46; C34 -4.12 1.98 1.97; H35 -4.79 2.62 2.55; C36 -2.74 2.50 1.89; C37 -2.27 3.38 3.02; H38 -1.27 3.79 2.80; H39 -2.23 2.80 3.96; H40 -2.97 4.22 3.17; O41 -1.79 1.58 1.45; Al(s) -2.24 0.21 0.16; Ir(s) 0.25 -0.45 -0.16; Ir(s) -4.90 1.58 -0.06; Al(s) -4.64 -1.36 0.03; Ir(s) -2.34 3.08 -0.16"}}, "notes": ["Whatever has over nine atoms other than H is in a wider cell than the rest. Each energy is taken against its own cell's clean slab.", "In RPBE the reactant lies above the free molecule at this structure, so that method's rates here mean little.", "No barrier was sought between the gas and its adsorbed state."], "run_times": ["a search for a fragment's poses with the learned potential PET-MAD (153 atoms): 1,328 s on 16 vCPUs (AMD EPYC).", "a search for a step's saddles with the learned potential PET-MAD (153 atoms): 1,764 s on 16 vCPUs (AMD EPYC).", "rev-vdW-DF2 search for a saddle and its ends in our DFT code, with the learned potential PET-MAD choosing the steps (153 atoms): 4,533 s on 16 vCPUs (Intel Xeon).", "rev-vdW-DF2 relaxation of a slab in our DFT code (112 atoms): 81 s on 16 vCPUs (AMD EPYC).", "rev-vdW-DF2 single point on a slab in our DFT code, with a search for lower electronic states, 3 runs (112 to 153 atoms): 57 to 543 s each on 16 vCPUs (AMD EPYC, Intel Xeon).", "r²SCAN+rVV10 single point on a slab in our DFT code, with a search for lower electronic states, 2 runs (112 to 153 atoms): 221 to 245 s each on 16 vCPUs (AMD EPYC).", "optB88-vdW single point on a slab in our DFT code, with a search for lower electronic states, 2 runs (112 to 153 atoms): 57 to 75 s each on 16 vCPUs (AMD EPYC).", "RPBE single point on a slab in our DFT code, with a search for lower electronic states, 2 runs (112 to 153 atoms): 50 to 55 s each on 16 vCPUs (AMD EPYC, Intel Xeon).", "searches for saddles and their ends with a learned potential, and not DFT (153 atoms): 26 s on one shared H100.", "rev-vdW-DF2 force constants of an adsorbate by finite differences in our DFT code, 7 runs (153 atoms): 826 to 2,820 s each on 16 vCPUs (AMD EPYC, Intel Xeon)."]}